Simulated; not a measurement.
{"formula": "Dy2CdS4", "space_group": "Fd-3m", "property": "surface energy and band edges", "of": {"face": "(1 1 0)", "terminations": ["S, with Dy at 0.11 Å beneath it as cut", "DyCdS2, with S at 1.87 Å beneath it as cut"]}, "method": {"name": "r²SCAN+rVV10 on a slab", "program": "our DFT code"}, "notes": ["The cut breaks 9.0 Dy–S (2.72 Å) and 2.3 Cd–S (2.55 Å) bonds per nm², for the two new faces together.", "The slab's two sides differ, so its energy and stress are their means, and any pair of numbers is in the order of the terminations.", "The slab is bare and stoichiometric. A learned potential (PET-OMat) chose its cut.", "The remaining notes are on the crystal's structure and ground state.", "Dy is calculated as trivalent, with its 4f electrons held in the core, so their moment and levels are left out. Its PAW file is pslibrary's, regenerated with an added f projector that was set by agreement with VASP.", "The gap in r²SCAN+rVV10 is typically 20 to 30% too narrow, by our tests."], "caution": "Some of these results are doubtful; see the notes after them.", "values": {"mean_surface_energy_J_per_m2": null, "ionisation_energy_eV": null, "electron_affinity_eV": null}, "structure": {"origin_choice": 2, "cell": {"a": 11.189}, "sites": [["Dy", "16c", 0, 0, 0], ["Cd", "8b", 0.375, 0.375, 0.375], ["S", "32e", 0.2433, 0.2433, 0.2433]], "relaxed_in": "r²SCAN+rVV10", "starting_structure": "a calculated one from the Materials Project", "slab": {"atoms": 70, "thickness_A": 19.8, "surface_cell": {"a": 7.91, "b": 11.19, "gamma": 90.0}}}, "ground_state": {"method": "r²SCAN+rVV10", "program": "our DFT code", "energy_above_hull_meV_per_atom": 16, "magnetic_order_without_4f_moments": "none"}, "notes_on_the_results": {"notes": ["As cut, the slab has an electric field inside, from a polar cut or from charge that passes between its sides, and it wasn't relaxed. Another termination of this face needn't have one. Such a field tilts a slab's levels, and makes its energy depend on its thickness. So its figures are unreliable, and none is given as a value."], "on_the_method": {"known_error": "None applies, since it gives no value."}}, "run_times": {"this_property": ["The learned potential PET-OMat, first guess at the structure, which DFT may not use (14 atoms): 11 s on 4 vCPUs (AMD EPYC).", "The learned potential PET-OMat, screening and relaxations of candidate slabs, 3 runs (at most 128 atoms): from 90 s (1 face) to 5.5 min (8 faces) on 16 vCPUs (AMD EPYC), summing to 8.6 min.", "Our DFT code, r²SCAN+rVV10 single point, 17 runs: from 15 s (56 atoms, 2 k-points, cell with vacuum) to 6.2 min (70 atoms, 35 k-points, cell with vacuum) on 16 vCPUs (AMD EPYC), summing to 23 min.", "Our DFT code, r²SCAN+rVV10 single point, 3 runs: from 17 s (14 atoms, 42 k-points) to 30 s (28 atoms, 24 k-points) on 4 vCPUs (AMD EPYC), summing to 77 s.", "Our DFT code, r²SCAN+rVV10 relaxation in a fixed cell, 6 runs (6 k-points, cell with vacuum): from 49 s (42 atoms, 6 steps) to 3.9 min (84 atoms, 13 steps) on 16 vCPUs (AMD EPYC), summing to 9.9 min.", "Our DFT code, r²SCAN+rVV10 single point with band energies, 3 runs (6 k-points, bands at 14 k-points, cell with vacuum): from 90 s (70 atoms) to 2.7 min (84 atoms) on 16 vCPUs (AMD EPYC), summing to 6.0 min.", "Our DFT code, r²SCAN+rVV10 single point with band energies, 2 runs (14 atoms, bands at 1 k-point): 9 s (4×4×4 k-mesh) and 10 s (3×3×3 k-mesh) on 4 vCPUs (AMD EPYC).", "Our DFT code, HSE06 single point, 4 runs: from 39 s (14 atoms, 4×4×4 k-mesh) to 19 min (42 atoms, 4 k-points, cell with vacuum) on 16 vCPUs (AMD EPYC), summing to 51 min.", "Together these used 26 vCPU-hours.", "These runs were for 5 cuts of its faces together."]}}